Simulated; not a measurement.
{"formula": "KLaZnS3", "space_group": "Pnma", "property": "orbital make-up of the electronic states", "method": {"name": "r²SCAN, with Löwdin's projections of the states", "program": "our DFT code", "known_error": "In our tests on 61 crystals, our DFT code and VASP agreed within 0.05 eV on a centre and 1 point on a share nine times in ten, but another choice of orbitals often changes a share by 10 to 60% of itself, and typically moves a centre by 0.1 eV, or by 0.3 for an early metal's d and 0.7 for a metal's p."}, "notes": ["Our DFT code projects the states on free atoms' orbitals, made orthogonal by Löwdin's method, and our own script averages over energy, so counts and shares are approximate.", "A shell's centre is the mean energy of the middle 80% of its filled states, over all its element's atoms, and its marks are the means around their 10% and 90% points. Its count includes its share of the bonds, so a formally empty shell has one too.", "In our tests against measurement (in arXiv:1505.05245 and arXiv:2007.11150), r²SCAN put the d states of Zn and Cd 1.6 to 3.2 eV too high.", "Energies are from the valence-band top, and states are counted down to −12 eV, or −17 for K 3p, La 5d, Zn 3d and S 3p. A shell may have gaps between its marks, so its centre is a mean and needn't be a level. Weight in a distant band can pull a mark far out, and the centre too.", "The shares of the highest filled and the lowest empty state are means over any states that are degenerate with them. Those within 0.3 eV can differ, since a flatter band nearby can outweigh that state.", "The rest of the states lies in shells that aren't named, such as most elements' outer s, or in no orbital, as between the atoms. Most metals' empty p shells aren't projected on, so their neighbours' counts and shares take in part of that weight.", "The d shell of La is wide enough to take in part of the neighbours' states, so its weight in the filled states can be too high.", "The f shell of La is empty in the free atom, so its count is mixed in from other states, and its weight in the filled states depends much on the projection.", "r²SCAN puts the empty f levels of La too low, so their share of the lowest empty states can be too high.", "The remaining notes are on the crystal's structure and ground state.", "The gap in r²SCAN is typically 20 to 30% too narrow, by our tests."], "values": {"filled_shells": {"K 3p": {"electrons_per_atom": 6.0, "centre_eV": -12.89, "lower_mark_eV": -13.0, "upper_mark_eV": -12.5}, "La 5d": {"electrons_per_atom": 1.7, "centre_eV": null, "lower_mark_eV": null, "upper_mark_eV": -1.0}, "La 4f": {"electrons_per_atom": 0.2, "centre_eV": -1.15, "lower_mark_eV": -4.6, "upper_mark_eV": -0.4}, "Zn 3d": {"electrons_per_atom": 10.0, "centre_eV": -6.07, "lower_mark_eV": -6.2, "upper_mark_eV": -5.6}, "S 3p": {"electrons_per_atom": 5.0, "centre_eV": -1.66, "lower_mark_eV": -3.8, "upper_mark_eV": -0.5}}, "shares_within_0.3_eV_of_the_valence_band_top_percent": {"S 3p": 90, "Zn 3d": 3, "La 5d": 2, "La 4f": 2, "the rest": 3}, "shares_within_0.3_eV_of_the_conduction_band_bottom_percent": {"La 5d": 54, "La 4f": 16, "S 3p": 8, "the rest": 21}, "shares_of_the_highest_filled_state_percent": {"S 3p": 90, "Zn 3d": 3, "La 5d": 3, "La 4f": 2, "the rest": 2}, "shares_of_the_lowest_empty_state_percent": {"La 5d": 48, "S 3p": 14, "La 4f": 6, "the rest": 32}}, "structure": {"cell": {"a": 11.416, "b": 4.207, "c": 12.152}, "sites": [["K", "4c", 0.1655, 0.25, 0.0076], ["La", "4c", 0.0199, 0.25, 0.6733], ["Zn", "4c", 0.2465, 0.25, 0.2955], ["S", "4c", 0.1127, 0.25, 0.4403], ["S", "4c", 0.2855, 0.25, 0.7026], ["S", "4c", 0.4435, 0.25, 0.333]], "relaxed_in": "r²SCAN", "starting_structure": "a calculated one from the Open Quantum Materials Database"}, "ground_state": {"method": "r²SCAN", "program": "our DFT code", "energy_above_hull_meV_per_atom": 16, "magnetic_order": "none"}, "notes_on_the_results": {"notes": ["Part of La 5d lies far down, among the s bands, which pull its lower mark down to −11.5 eV, and can pull its centre too, which comes out at −3.25 eV, so neither is given as a value.", "The highest energy at which K 3p holds most of the states is −12.75 eV, and the next band begins 0.35 eV above that."]}, "run_times": {"this_property": ["Our DFT code, r²SCAN single point with density of states (24 atoms, 54 k-points, 325-point k-mesh for the density of states): 74 s on 16 vCPUs (Intel Xeon)."]}}